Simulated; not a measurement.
{"formula": "CaSiN2", "space_group": "Cmce", "property": "effective masses", "method": {"name": "r²SCAN without spin–orbit coupling or phonons, as the bare bands' conductivity masses, averaged over each edge's carriers at 300 K", "program": "The DFT code and BoltzTraP2 26.3.1", "known_error": "In our tests against HSE06 with spin–orbit coupling, r²SCAN's mean masses were 8% off for the electrons of 12 semiconductors and 13% off for the holes of nine, which were mostly too light."}, "notes": ["A carrier's mass is the harmonic mean over directions.", "The distance to the next band is the least at one k-point, among the states within 0.1 eV of the edge.", "Coordinates of k are in the reciprocal axes of the conventional cell.", "The remaining notes are on the crystal's structure and ground state.", "The gap in r²SCAN is typically 20 to 30% too narrow, by our tests."], "caution": "Some of these results are doubtful; see the notes after them.", "structure": {"cell": {"a": 5.403, "b": 10.911, "c": 6.81}, "sites": [["Ca", "8f", 0, 0.1761, 0.0711], ["Si", "8f", 0, 0.0612, 0.6425], ["N", "8e", 0.25, 0.3703, 0.25], ["N", "8f", 0, 0.0984, 0.3911]], "relaxed_in": "r²SCAN", "starting_structure": "a calculated one from the Materials Project"}, "values": {"electron_mass_mₑ": 1.4, "electron_masses_by_direction_mₑ": {"along c": 1.1, "along b": 1.3, "along a": 2.3}, "electron_density_of_states_mass_mₑ": 1.5, "effective_density_of_conduction_states_at_300_K_per_cm3": 4.5e+19, "conduction_bottom_at": "zone-boundary point k = (0, 1, 0)", "distance_to_the_next_conduction_band_eV": 0.87, "hole_mass_mₑ": 0.94, "hole_masses_by_direction_mₑ": {"along a": 0.59, "along c": 0.76, "along b": 5.4}, "hole_density_of_states_mass_mₑ": 1.3, "effective_density_of_valence_states_at_300_K_per_cm3": 3.8e+19, "valence_top_at": "Γ", "distance_to_the_next_valence_band_eV": 0.2}, "ground_state": {"method": "r²SCAN", "program": "dft", "energy_above_hull_meV_per_atom": 67, "magnetic_order": "none"}, "notes_on_the_results": {"notes": ["HSE06 puts the conduction bottom at Γ, so the electrons' masses may differ from these.", "The remaining notes are on the crystal's structure and ground state.", "The crystal lies 67 meV per atom above another structure of this formula, one from our own calculations in space group P2_12_12_1.", "Another structure of this formula, a measured one (COD 4311197) in space group Pbca, lies 53 meV per atom below the crystal."]}, "run_times": {"this_property": ["r²SCAN single point with band energies (16 atoms, 72 k-points, bands at 56 k-points): 28 s on 4 vCPUs (Intel Xeon).", "r²SCAN single point with band energies, 4 runs (16 atoms, 72 k-points): from 11 s (bands at 320 k-points) to 27 s (bands at 182 k-points) on 16 vCPUs (Intel Xeon), summing to 71 s.", "BoltzTraP2, band interpolation and Boltzmann transport (16 atoms, 4 bands, 441 irreducible k-points): 4 s on 4 vCPUs (Intel Xeon).", "Together these used 21 vCPU-minutes."]}}